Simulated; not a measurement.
{"formula": "ScRu2In", "space_group": "P4/mmm", "property": "Mössbauer parameters", "of": {"nucleus": "99Ru"}, "method": {"name": "r²SCAN", "program": "dft", "known_error": "In our tests its isomer shifts missed 11 measured ones by 0.06 mm/s on average, of a range of 1.9."}, "notes": ["The parameters are for atoms at rest. Velocities are for the γ ray of 89.4 keV. The coupling is eQVzz, for the excited level's tabulated quadrupole moment Q of +231 mb (Stone, IAEA, INDC(NDS)-0833, 2021).", "The hyperfine field rests on the calculated magnetic order, leaves out its orbital and dipolar parts, which can be as large, and isn't given as a value. In our tests on two oxides, with parallel spins, it was 0.9 and 2.9 times the measured one.", "The isomer shift is against Ru metal, from the density at the nucleus by a straight line that is fitted to the measured shifts of 11 sites. Four of those are complex ions, which we calculated in salts of our own choice. We haven't compared this nucleus's calculated couplings with measured ones.", "Spin–orbit coupling is left out, which can move the gradients at and beside In. In our tests it moved some heavy elements' by next to nothing, and Bi's in Bi₂Se₃ by over half.", "The gradients are those of the magnetic state, whose order, uneven filling of the orbitals or slight distortion can give a site a gradient or an asymmetry that the structure's symmetry forbids."], "caution": "The crystal's structure or ground state is in some doubt; see the notes after the results.", "values": {"sites": {"Ru": {"isomer_shift_mm_per_s": -0.48, "quadrupole_coupling_mm_per_s": -0.21, "Vzz_1e21_V_per_m2": -2.68, "asymmetry": 0.27, "Vzz_axis": "at right angles to c", "contact_hyperfine_field_T": null}}}, "structure": {"cell": {"a": 4.473, "c": 3.266}, "sites": [["Sc", "1a", 0, 0, 0], ["Ru", "2e", 0, 0.5, 0.5], ["In", "1c", 0.5, 0.5, 0]], "relaxed_in": "r²SCAN", "starting_structure": "a calculated one from the Alexandria database"}, "ground_state": {"method": "r²SCAN", "program": "dft", "energy_above_hull_meV_per_atom": 30, "magnetic_order": "ferromagnetic"}, "notes_on_the_results": {"notes": ["At Ru the calculation gives a contact hyperfine field of −7.8 T, counted as positive along the crystal's net spin moment.", "By Löwdin's projections, Ru's d orbitals hold 7.57 electrons, and dxy + dx²−y² − (dxz + dyz)/2 − dz² is +0.07, with z along the axis of Vzz. These counts move charge from anions to cations, so they compare only between sites with like neighbours, and to about 0.03 electron. A positive imbalance makes Vzz more positive, but uneven p orbitals, which aren't counted, often outweigh it.", "The remaining notes are on the crystal's structure and ground state.", "DFT often gives a metal weak moments that the real one lacks, so this one's may not be real.", "The ground state leaves out spin–orbit coupling, which is strong on Ru, and can change or remove the moments, and with them the order and any gap."]}, "run_times": {"this_property": ["r²SCAN single point with electric field gradients, 2 runs (4 atoms, spin-polarised): 34 s (5,746 k-points) and 73 s (14,904 k-points) on 16 vCPUs (AMD EPYC).", "r²SCAN single point (4 atoms, 3,146 k-points, spin-polarised): 87 s on 4 vCPUs (AMD EPYC).", "Together these used 34 vCPU-minutes."]}}